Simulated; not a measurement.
{"film": "amorphous In–Sb oxide (In:Sb = 5:1)", "atoms_in_a_cell": {"In": 50, "Sb": 10, "O": 100}, "method": "Plane-wave PAW calculations in our DFT code, on periodic amorphous cells of 52 to 72 metal atoms, which a learned potential quenched and r²SCAN relaxed. The other methods are single points there, and the nuclei are at rest. DD-PBE0 has 1/ε∞ of exact exchange, and HISS is a double range-separated hybrid. DD-RSH-CAM has Thomas and Fermi's range here, counting any filled outer d shells, which isn't fitted to ε(q) as the published method's is. In the gaps that share is 0.25 and that range 1.27 Å⁻¹, while for ε∞ DD-PBE0's share is 1.11 over r²SCAN's ε∞ of the cell. The structures are from the one k-point (¼, ¼, ¼), and the levels and masses from a 2×2×2 mesh that includes Γ. Permittivities are by perturbation theory, with the field on a shifted 2×2×2 mesh in r²SCAN, and at that one k-point in DD-PBE0, which lowered a hybrid's ε∞ by 1% in a cell of InGaZnO₄. The middle of the smooth cutoff is at 540 eV, or 510 in the hybrids and 570 in TASK, and the ageing's trials were at 330.", "film's_making": "The film is modelled by 6 cubic and periodic cells of 160 atoms, with no surface and no hydrogen of their own. They're fully oxidised (In at +3, Sb at +5), so no cation dopes them, and they have no carriers. A learned potential cooled each from a melt, at 30 K/ps from 1,900 to 700 K, at no pressure. Its cations began mixed at random, and cells so small can't show whether they would separate. 4 more of this film's cells were dropped for an O–O bond. r²SCAN relaxed the cells to zero pressure, though a cube keeps a shear stress, mostly of 1 to 2 GPa, and aged them: it put a vacancy (neutral, and +2) or a proton at each O, or a hydride beside each metal atom, relaxed, undid that and relaxed again, and kept forms that were over 0.04 eV lower with no O–O or metal–metal bond. A wider search can still find lower ones. A sputtered or ALD film isn't made so, and its structure may differ.", "definitions": "The gap is from the highest filled level to the lowest empty one. The former is a localised tail state, so it isn't a Tauc gap. An edge's zero is the electrostatic potential within 0.5 Å of the O nuclei, less the free atom's, as a mean. It depends on the PAW datasets, so only changes between films in one method mean anything. Those aren't band offsets, since the zero moves with O's neighbours, as a core level does. The mass is the mean of three at the conduction band's minimum, with no carriers. The ions' part is harmonic and at fixed strain, and one soft mode can raise it greatly, so a film's is its cells' median. A metal atom is bonded to each O within 2.65 Å for In and 2.55 Å for Sb. The number of atoms that a state is spread over is the inverse of the sum of their shares' squares. Bragg strength is the mean of the three largest |⟨exp(ik·r)⟩|², and crystal-like atoms are counted by Steinhardt's q₆, each for the more ordered of the cations and the anions. A cell that passed 0.35 or 25% was dropped.", "known_errors": "The following tests are of the same methods in amorphous In–Ga–Zn oxides, and not in this film. In one cell of InGaZnO₄, Γ alone gave gaps within 0.05 eV (1.1%) of this mesh's in r²SCAN, TASK, HSE06, PBE0, DD-RSH-CAM and G₀W₀, and finer meshes raised r²SCAN's ε∞ by 0.4%. G₀W₀'s gap there, at Γ, was 21% wider from HSE06 than from r²SCAN. Before any ageing, eight cells of InGaZnO₄ that were three times as large had mean gaps at Γ 11 ± 4% narrower in r²SCAN and 7 ± 2% in HSE06 than eight of 168 atoms (with standard errors). So the gap isn't converged in size, probably since a larger cell holds a deeper tail state. In r²SCAN those cells were 1.3 ± 0.8% denser, and their mean bonds 0.1 to 0.2% longer. For ten cells drawn at random across the films, r²SCAN in VASP (at 600 eV, with its own PAW datasets) gave gaps at Γ 1.2 to 2.7% narrower than our DFT code's, and pressures of 0.8 to 1.1 GPa, which our DFT code's stiffnesses turn into 0.8 to 1.2% more volume. With harder datasets, at 750 eV and Γ alone, one of them had −0.6 GPa.", "lab_check": "Measured amorphous oxides with Sn, Si or Mg were compared with the nearest of our films, or with a mean of two. Films with W, Al, Hf or any other added cation weren't checked, nor were any masses, edges or permittivities. Four densities, of In–Si and In–Sn oxides, were 7.2% off in r²SCAN (root mean square), and their changes by 60% of the measured ones, which misses our bars of 5 and 50%. In–Si's three were 5 to 9% too high and In–Sn's 4% too low, but they were measured in different ways. With no bar set, ours were 16 and 21% denser than an ALD Sn–Zn oxide and SnO₂ from solution. The peaks of nine In–O, Sn–O and Zn–O bond lengths were 0.8% off (root mean square), within our bar of 2%. Against six measured gaps of oxides with Sn or Mg, HSE06's were 17 to 45% too narrow (31% on average), which misses our bar of 15%, r²SCAN's 63% and TASK's 36%, while DD-RSH-CAM's were on average 18% too wide. HISS's and DD-PBE0's were 12 and 15% off, either way (root mean squares). No method gave the changes from film to film better than guessing none, though the papers' ways of reading a gap differ by about as much as their films do. A measured gap is an extrapolated onset, which leaves out the tail states that set these.", "cell": 2, "structure_in_r²SCAN": {"cube's_side_Å": 12.8321, "positions_Å": ["In 10.299 4.792 3.866", "In 7.096 3.960 8.523", "In 12.696 7.485 11.892", "In 9.174 8.202 4.105", "In 5.565 5.075 11.367", "In 1.259 10.212 10.582", "In 8.787 0.802 8.786", "In 7.763 11.688 12.416", "In 3.357 5.005 8.899", "In 1.890 0.449 11.350", "In 11.568 4.663 9.313", "In 10.391 9.788 11.906", "In 11.701 2.847 1.551", "In 11.142 8.600 9.005", "In 0.972 5.552 1.733", "In 1.130 2.618 8.753", "In 3.244 7.719 11.037", "In 0.616 3.223 4.736", "In 3.652 4.547 3.550", "In 7.337 2.596 5.553", "In 1.277 3.934 11.621", "In 2.032 1.788 1.723", "In 12.114 0.420 7.705", "In 4.710 7.018 1.792", "In 5.286 3.093 1.049", "In 10.427 6.663 1.319", "In 9.070 3.619 11.870", "In 2.225 6.286 5.584", "In 5.046 0.678 3.583", "In 6.258 7.252 9.062", "In 2.771 12.341 7.830", "In 12.501 8.981 2.572", "In 6.501 8.695 12.495", "In 6.821 9.119 6.399", "In 0.883 6.944 8.470", "In 5.960 6.138 5.461", "In 5.910 0.416 7.725", "In 7.750 12.038 4.626", "In 8.906 6.141 7.004", "In 4.667 12.393 0.365", "In 8.922 6.616 10.978", "In 7.347 5.535 1.812", "In 2.981 9.676 0.727", "In 9.735 10.842 2.041", "In 5.010 10.847 10.309", "In 0.847 10.278 5.859", "In 3.603 8.720 7.656", "In 6.448 1.870 11.152", "In 11.708 0.321 4.031", "In 6.396 9.809 2.541", "Sb 4.276 9.546 4.613", "Sb 11.435 1.444 11.206", "Sb 10.570 3.077 6.535", "Sb 10.139 11.030 6.444", "Sb 12.370 12.156 0.542", "Sb 2.041 11.693 3.043", "Sb 11.793 7.737 5.989", "Sb 4.032 2.736 6.233", "Sb 8.310 10.256 9.447", "Sb 8.066 1.644 1.881", "O 5.521 7.438 7.067", "O 2.070 11.927 9.784", "O 4.050 0.801 6.614", "O 5.251 2.519 4.642", "O 0.112 1.181 12.581", "O 8.989 6.221 2.913", "O 2.925 0.574 3.380", "O 9.942 10.192 8.252", "O 7.322 8.989 8.404", "O 7.517 11.886 8.768", "O 8.211 10.685 6.183", "O 10.002 12.012 4.708", "O 5.688 11.460 3.924", "O 0.306 6.353 6.458", "O 4.632 12.049 8.753", "O 0.011 2.012 3.137", "O 0.961 12.720 1.782", "O 6.780 7.016 11.202", "O 12.722 8.755 7.435", "O 11.625 1.518 5.762", "O 12.114 9.429 10.698", "O 2.562 2.785 4.995", "O 2.816 6.649 7.664", "O 7.298 4.772 6.409", "O 7.944 7.408 5.602", "O 10.724 2.623 12.624", "O 10.371 4.752 7.530", "O 4.200 8.983 2.680", "O 10.428 8.700 2.514", "O 4.877 10.066 6.418", "O 2.971 3.324 7.767", "O 8.755 9.956 0.361", "O 10.910 12.563 12.162", "O 10.081 12.732 7.485", "O 10.543 9.314 5.504", "O 9.785 2.361 2.415", "O 5.581 5.285 0.654", "O 8.795 5.516 0.195", "O 11.507 4.890 2.144", "O 11.893 2.750 8.002", "O 7.186 0.569 6.157", "O 8.027 6.059 8.894", "O 12.600 7.279 1.413", "O 1.106 4.801 9.184", "O 11.734 4.122 5.296", "O 3.487 5.669 10.916", "O 8.272 10.171 3.407", "O 1.677 8.677 12.162", "O 12.382 3.145 10.611", "O 12.071 11.366 6.681", "O 0.954 3.490 0.963", "O 10.082 4.971 10.665", "O 5.766 1.023 1.591", "O 6.103 10.642 0.669", "O 7.489 1.112 3.685", "O 6.736 7.825 1.568", "O 4.384 8.169 12.784", "O 11.664 10.308 0.792", "O 1.411 9.987 2.216", "O 1.955 8.474 9.498", "O 7.311 3.894 10.702", "O 8.888 2.502 7.449", "O 0.905 5.772 12.370", "O 9.264 3.412 5.041", "O 0.487 11.751 4.273", "O 10.697 6.727 4.771", "O 5.618 5.752 3.407", "O 7.875 2.046 12.772", "O 4.635 8.681 9.599", "O 4.047 4.951 5.611", "O 12.419 0.525 9.824", "O 6.071 12.681 11.572", "O 4.947 3.076 11.855", "O 7.116 3.396 2.150", "O 2.191 2.403 10.544", "O 3.128 0.971 0.103", "O 3.697 10.876 11.880", "O 5.423 5.205 9.151", "O 11.175 12.441 2.135", "O 6.026 8.699 4.426", "O 0.185 8.609 4.657", "O 3.165 8.151 5.410", "O 10.598 7.587 12.294", "O 10.507 7.393 7.430", "O 1.276 0.933 7.507", "O 5.719 2.832 7.208", "O 9.714 1.786 10.361", "O 1.456 5.067 3.980", "O 6.863 10.045 10.887", "O 2.966 6.046 2.144", "O 6.895 1.701 9.154", "O 2.263 10.389 7.329", "O 3.543 11.381 1.825", "O 9.215 11.315 10.801", "O 12.108 6.793 9.802", "O 2.809 10.789 4.609", "O 8.401 12.574 1.421", "O 3.624 3.057 2.201", "O 9.313 8.646 10.260", "O 0.951 11.499 12.233"], "greatest_shear_stress_from_being_held_cubic_GPa": 2.2}, "network_in_r²SCAN": {"percent_of_atoms_by_their_number_of_bonds": {"In": {"4": 2, "5": 38, "6": 54, "7": 6}, "Sb": {"6": 100}, "O": {"2": 3, "3": 53, "4": 43, "5": 1}}, "bonds'_quartiles_Å": {"In–O": [2.112, 2.166, 2.246], "Sb–O": [1.955, 1.986, 2.012]}, "percent_of_linked_polyhedra_that_share": {"a corner": 66, "an edge": 32, "a face": 2}, "radius_of_a_cell's_widest_void_to_the_nuclei_Å": 2.5, "Bragg_strength": 0.23, "percent_of_crystal-like_atoms": 6, "mean_Bader_charges_e": {"In": 1.95, "Sb": 3.05, "O": -1.28}}, "edge_states_in_HSE06": {"highest_filled": {"atoms_that_it_is_spread_over": 6, "percent_on": {"In": 4, "Sb": 0, "O": 96}}, "lowest_empty": {"atoms_that_it_is_spread_over": 146, "percent_on": {"In": 40, "Sb": 6, "O": 53}}}, "warnings_on_these_values": ["permittivities: soft_polar_mode", "DD-PBE0's ε∞: coarse_field_mesh"], "values": {"gap, in eV": {"r²SCAN": 1.15, "TASK": 2.04, "HSE06": 2.13, "HISS": 3.11, "DD-PBE0": 2.82, "DD-RSH-CAM": 3.59}, "valence edge against a reference at the O atoms, in eV": {"r²SCAN": -10.39, "TASK": -10.93, "HSE06": -11.13, "HISS": -12.2, "DD-PBE0": -11.55, "DD-RSH-CAM": -12.32}, "conduction edge against a reference at the O atoms, in eV": {"r²SCAN": -9.25, "TASK": -8.89, "HSE06": -9.0, "HISS": -9.09, "DD-PBE0": -8.72, "DD-RSH-CAM": -8.73}, "electron's effective mass, in m₀": {"r²SCAN": 0.2, "TASK": 0.247, "HSE06": 0.22}, "optical permittivity ε∞": {"r²SCAN": 4.41, "DD-PBE0": 3.99}, "ions' part of the static permittivity": {"r²SCAN": 12.9}, "density, in g/cm³": {"r²SCAN": 6.73}, "mean In–O bond, in Å": {"r²SCAN": 2.192}, "mean Sb–O bond, in Å": {"r²SCAN": 2.005}, "mean number of bonds of In": {"r²SCAN": 5.64}, "mean number of bonds of Sb": {"r²SCAN": 6.0}, "mean number of bonds of O": {"r²SCAN": 3.42}}, "ageing_in_r²SCAN": {"trials": 665, "distinct_lower_forms_found,_summed_over_their_rounds": 7, "lower_forms_taken": 2, "each_cell's_fall_in_energy_eV": [0.97], "like_trials_afterwards_at_random_sites": 24, "falls_of_over_0.04_eV_in_those": []}, "note_on_the_runs": "A run of the ageing, or of its test, holds up to about 50 relaxations, of which only the longest gives the steps and atoms below. A figure in a warning there is one run's.", "run_times": ["anneals by molecular dynamics, and relaxations with a learned potential, and not DFT, 3 runs (160 atoms): 92 to 477 s each on one shared H100.", "r²SCAN relaxation of the atoms and the volume, in our DFT code, 2 runs (160 atoms): 149 to 239 s each on 16 vCPUs (Intel Xeon).", "rough r²SCAN relaxations that age the cell, in our DFT code, 222 runs (159 to 161 atoms): 241 to 2,037 s each on 8 vCPUs (AMD EPYC, Intel Xeon).", "r²SCAN relaxations of the ageing's lower forms, in our DFT code (160 atoms): 718 s on 16 vCPUs (Intel Xeon).", "permittivities by perturbation theory, in r²SCAN and then DD-PBE0, in our DFT code (160 atoms): 83 s on one H100.", "single points in r²SCAN, TASK, HSE06, HISS, DD-PBE0, DD-RSH-CAM, with the search for lower states, in our DFT code (160 atoms): 189 s on one H100.", "effective masses by perturbation theory, in r²SCAN, TASK and HSE06, in our DFT code (160 atoms): 22 s on one H100.", "r²SCAN relaxations that test the cell's ageing, in our DFT code (160 atoms): 1,683 s on 16 vCPUs (AMD EPYC)."]}